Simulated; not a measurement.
{"formula": "LaPd3", "space_group": "Pm-3m", "property": "relaxed structure and ground state", "method": {"name": "r²SCAN", "program": "VASP 6.6.1", "in_general": "The crystal is relaxed with density functional theory in VASP, a plane-wave PAW code, using r²SCAN, a meta-GGA functional, with spin. DFT starts from a learned potential's guess (PET-MAD or PET-OMat) where that lies near the starting structure, and from the starting structure too where the guess goes far. A few collinear magnetic orders are tried wherever a moment survives, and the relaxation keeps the starting symmetry unless such an order lowers it. All this is at 0 K, for perfectly ordered crystals, without zero-point energy, spin–orbit coupling, a Hubbard U or long-range dispersion forces. VASP gives the energies, forces and stresses, and our own optimiser moves the atoms and the cell, with the stress corrected for the finite cutoff."}, "structure": {"cell": {"a": 4.202}, "sites": [["La", "1a", 0, 0, 0], ["Pd", "3c", 0, 0.5, 0.5]], "relaxed_in": "r²SCAN", "starting_structure": "a measured one from the Crystallography Open Database", "before_relaxation": {"space_group": "Pm-3m", "cell": {"a": 4.228}, "sites": [["La", "1a", 0, 0, 0], ["Pd", "3c", 0, 0.5, 0.5]]}}, "values": {"volume_Å3_per_atom": 18.55, "density_g_per_cm3": 10.25, "formation_energy_eV_per_atom": -0.823, "cohesive_energy_eV_per_atom": 4.88, "band_gap_eV": 0.0, "magnetic_order": "none"}, "measured": ["Measured at an unlisted temperature: a = 4.228 Å (Croft and Levine, Journal of Applied Physics 53, 2122, 1982; COD 1523422). The relaxed volume is 1.8% smaller."], "notes_on_the_results": {"notes": ["Relaxed LaPd₃: space group Pm-3m, 4 atoms in the primitive cell, 18.55 Å³ per atom, 10.25 g/cm³", "Neighbours: La has 12 Pd at 2.97 Å [cuboctahedron]. Pd has 4 La at 2.97 Å and 8 Pd at 2.97 Å [cuboctahedron].", "Formation energy: −0.823 eV per atom, from double hcp La (space group P6_3/mmc) and fcc Pd (space group Fm-3m, ferromagnetic in r²SCAN, unlike the real metal; the moments lower it by about 10 meV per atom).", "Cohesive energy: 4.88 eV per atom, from free atoms. The elements' own are La 3.93, Pd 4.09.", "Magnetism: no moments. No lower state came from starting with parallel spins.", "Band gap (r²SCAN): none, so it is a metal. The density of states at the Fermi level, averaged over about 0.1 eV, is 0.23 per eV per atom."]}, "run_times": {"this_calculation": ["VASP, r²SCAN single point, 3 runs (4 atoms, light settings): from 30 s (500 k-points) to 62 s (500 k-points, spin-polarised) on 4 vCPUs (AMD EPYC), summing to 2.2 min.", "The learned potential PET-OMat, finite-difference Hessian to precondition DFT's relaxation, 2 runs (4 atoms): 8 to 12 s each on 4 vCPUs (AMD EPYC).", "VASP, r²SCAN relaxation (4 atoms, 256 k-points, 2 steps): 72 s on 4 vCPUs (AMD EPYC).", "VASP, r²SCAN relaxation (4 atoms, 1,458 k-points, 2 steps): 87 s on 16 vCPUs (Intel Xeon).", "VASP, r²SCAN single point with band energies (4 atoms, 686 k-points, bands at 78 k-points): 2.0 min on 4 vCPUs (AMD EPYC).", "Together these used 46 vCPU-minutes."]}}